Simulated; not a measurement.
{"formula": "Mn2BrF3", "space_group": "P-3m1", "property": "effective masses", "method": {"name": "r²SCAN+U+rVV10 without spin–orbit coupling or phonons, as the bare bands' conductivity masses, averaged over each edge's carriers at 300 K", "program": "The DFT code and BoltzTraP2 26.3.1"}, "notes": ["A carrier's mass is the harmonic mean over directions.", "The distance to the next band is the least at one k-point, among the states within 0.1 eV of the edge.", "A density-of-states mass is that of one band with both spins which would hold as many carriers.", "Spin–orbit coupling splits a degenerate valence top, and can make the holes' density-of-states mass lighter.", "The moments are held in their order, which a real crystal may have lost at 300 K. Another order, even of nearly the same energy, can halve or double a heavy mass.", "These masses can depend strongly on the U, and with the same U two codes differed by a quarter in one of our tests. Real carriers in such a crystal may hop as small polarons, which are left out.", "The remaining notes are on the crystal's structure and ground state.", "In our tests on five chlorides and bromides, the gap in r²SCAN with a U was up to 1.5 eV too narrow. We have tested no fluoride, whose gap may be several eV too narrow.", "r²SCAN+U+rVV10 can choose the wrong magnetic order, or give one to a crystal that really has none."], "caution": "Some of these results are doubtful; see the notes after them.", "values": {"electron_mass_mₑ": 0.44, "electron_mass_within_layers_mₑ": 0.44, "electron_density_of_states_mass_mₑ": 0.27, "effective_density_of_conduction_states_at_300_K_per_cm3": 3.6e+18, "conduction_bottom_at": "Γ", "distance_to_the_next_conduction_band_of_its_spin_eV": 2.6, "distance_to_the_conduction_bottom_of_the_other_spin_eV": 0.58, "hole_mass_mₑ": 3.8, "hole_masses_by_direction_mₑ": {"in the ab plane": 3.5, "along c": 4.6}, "hole_density_of_states_mass_mₑ": 3.4, "effective_density_of_valence_states_at_300_K_per_cm3": 1.5e+20, "valence_top_at": "A", "distance_to_the_next_valence_band_of_its_spin_eV": 0.0, "distance_to_the_valence_top_of_the_other_spin_eV": 1.64}, "structure": {"cell": {"a": 6.771, "c": 5.404}, "sites": [["Mn", "1a", 0, 0, 0], ["Mn", "3e", 0.5, 0, 0], ["Br", "2d", "1/3", "2/3", 0.3348], ["F", "6i", 0.169, 0.831, 0.8392]], "relaxed_in": "r²SCAN+U+rVV10 (U = 1.7 eV on Mn)", "starting_structure": "a calculated one from the Alexandria database"}, "ground_state": {"method": "r²SCAN+U+rVV10", "program": "dft", "energy_above_hull_meV_per_atom": 92, "magnetic_order": "ferromagnetic", "kind_of_order_is_decided_in_this_method": false}, "notes_on_the_results": {"notes": ["Two bands of one spin meet at the valence top, to within 5 meV.", "The remaining notes are on the crystal's structure and ground state.", "The magnetic order is undecided, since the lowest states are too close to rank with confidence.", "The gap depends on the order: in r²SCAN+U+rVV10 and on the same k-points, another state, with opposed spins and no net moment, has a gap that is 0.35 eV wider."], "on_the_method": {"known_error": "We have no test on magnets or on bands as narrow as its holes', whose masses depend strongly on the functional and the U, and whose real carriers often hop as small polarons."}}, "run_times": {"this_property": ["r²SCAN+U+rVV10 single point with band energies, 5 runs (12 atoms, 288 k-points, spin-polarised): from 9 s (bands at 131 k-points) to 26 s (bands at 320 k-points) on 16 vCPUs, summing to 70 s.", "BoltzTraP2, band interpolation and Boltzmann transport (12 atoms, 7 bands, 310 irreducible k-points): 5 s on 4 vCPUs (Intel Xeon).", "Together these used 19 vCPU-minutes."]}}